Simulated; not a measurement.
{"formula": "CrF5", "space_group": "P2_1", "property": "altermagnetism and spin splitting", "method": {"name": "r²SCAN+U+rVV10 (U = 1 eV on Cr)", "program": "dft", "known_error": "Its classing of a given order agreed with a second analysis for all 137 antiferromagnets in our tests, so it is as sure as the calculated order and structure."}, "notes": ["The remaining notes are on the crystal's structure and ground state.", "In our tests on five chlorides and bromides, the gap in r²SCAN with a U was up to 1.5 eV too narrow. We have tested no fluoride, whose gap may be several eV too narrow.", "r²SCAN+U+rVV10 can choose the wrong magnetic order, or give one to a crystal that really has none."], "caution": "The crystal's structure or ground state is in some doubt; see the notes after the results.", "structure": {"cell": {"a": 5.223, "b": 8.673, "c": 6.75, "beta": 94.22}, "sites": [["Cr", "2a", 0.1818, 0, 0.0557], ["Cr", "2a", 0.2808, 0.4061, 0.5844], ["F", "2a", 0.1506, 0.1325, 0.2385], ["F", "2a", 0.2005, 0.8312, 0.932], ["F", "2a", 0.0213, 0.5873, 0.1196], ["F", "2a", 0.117, 0.405, 0.8346], ["F", "2a", 0.4357, 0.4069, 0.3699], ["F", "2a", 0.4491, 0.0832, 0.9714], ["F", "2a", 0.3912, 0.8907, 0.2601], ["F", "2a", 0.015, 0.9153, 0.5412], ["F", "2a", 0.2855, 0.2123, 0.615], ["F", "2a", 0.317, 0.5985, 0.628]], "relaxed_in": "r²SCAN+U+rVV10 (U = 1 eV on Cr)", "starting_structure": "a guess, made by putting other elements into another crystal's structure, and relaxing or resizing it with learned potentials"}, "values": {"is_altermagnet": false, "largest_spin_moment_within_a_sphere_μB": 0.83, "best_other_order_less_best_altermagnet_meV_per_magnetic_atom": -0.9}, "ground_state": {"method": "r²SCAN+U+rVV10", "program": "dft", "energy_above_hull_meV_per_atom": 0, "magnetic_order": "antiferromagnetic"}, "notes_on_the_results": {"notes": ["In the calculated order, spins are opposed in all of the Cr1–Cr2 pairs at 3.64 Å and in all at 3.67 Å. An element's sites are numbered as they come in the structure. The real crystal's pattern can be another.", "It isn't an altermagnet, since a translation takes one spin's atoms to the other's, which makes the two spins' bands the same at every k-point. Of the orders that were searched, the best altermagnet lies 0.9 meV per Cr higher. That compares the best order of each sort on the structure and k-points of the search's rougher runs, and so leaves out what each gains by relaxing.", "The remaining notes are on the crystal's structure and ground state.", "The crystal's relaxation moved far from the starting structure."]}}